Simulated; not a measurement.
{"formula": "Cs2V2O6·H2O", "space_group": "Pbcm", "property": "effective masses", "method": {"name": "r²SCAN without spin–orbit coupling or phonons, as the bare bands' conductivity masses, averaged over each edge's carriers at 300 K", "program": "The DFT code and BoltzTraP2 26.3.1"}, "notes": ["A carrier's mass is the harmonic mean over directions.", "The distance to the next band is the least at one k-point, among the states within 0.1 eV of the edge.", "Values are capped at 50 mₑ. A heavier mass is only rough, and the interpolation's noise can make it far too light.", "Coordinates of k are in the reciprocal axes of the conventional cell.", "The remaining notes are on the crystal's structure and ground state.", "In a chromate or an alkali metal's vanadate, the gap in r²SCAN can be too wide, as four were by 15 to 23% in our tests."], "caution": "Some of these results are doubtful; see the notes after them.", "structure": {"cell": {"a": 5.704, "b": 18.225, "c": 9.018}, "sites": [["Cs", "4d", 0.0811, 0.2009, 0.25], ["Cs", "4d", 0.0869, 0.4672, 0.25], ["V", "8e", 0.3941, 0.6619, 0.5627], ["O", "4c", 0.7087, 0.25, 0], ["O", "4d", 0.2916, 0.8493, 0.25], ["O", "4d", 0.3806, 0.0518, 0.25], ["O", "8e", 0.2815, 0.5976, 0.0443], ["O", "8e", 0.3202, 0.1589, 0.5562], ["H", "8e", 0.4781, 0.0656, 0.1654]], "relaxed_in": "r²SCAN", "starting_structure": "a measured one from the Crystallography Open Database"}, "values": {"electron_mass_mₑ": 7.6, "electron_masses_by_direction_mₑ": {"along c": 2.6, "along b": "over 50", "along a": "over 50"}, "electron_density_of_states_mass_mₑ": 12, "effective_density_of_conduction_states_at_300_K_per_cm3": 1.1e+21, "conduction_bottom_at": "Γ", "distance_to_the_next_conduction_band_eV": 0.0, "hole_mass_mₑ": 15, "hole_masses_by_direction_mₑ": {"along a": 6.2, "along c": 36, "along b": "over 50"}, "hole_density_of_states_mass_mₑ": 14, "effective_density_of_valence_states_at_300_K_per_cm3": 1.3e+21, "valence_top_at": "zone-boundary point k = (0.5, 0, 0)", "distance_to_the_next_valence_band_eV": 0.0}, "ground_state": {"method": "r²SCAN", "program": "dft", "energy_above_hull_meV_per_atom": 1, "magnetic_order": "none"}, "notes_on_the_results": {"notes": ["The conduction band comes within 0.02 eV of its bottom at the zone-boundary point k = (0.5, 0, 0) too.", "Electrons, whose edge lies at Γ: 2.61 mₑ along c, 140 along b and 280 along a, with a harmonic mean of 7.63. Their band comes within 0.02 eV of that edge at the zone-boundary point k = (0.5, 0, 0), where the gap counts as direct. Their density-of-states mass, with all bands and valleys, is 12.3 mₑ. Two bands meet at the edge, to within 5 meV.", "Holes, whose edge lies at the zone-boundary point k = (0.5, 0, 0): 6.18 mₑ along a, 35.5 along c and 160 along b, with a harmonic mean of 15.3. Their density-of-states mass, with all bands and valleys, is 14.2 mₑ. At the edge's own wavevector, the next band lies 0.02 eV lower. Among the states within 0.1 eV of the edge, that vertical distance falls to zero."], "on_the_method": {"known_error": "We have no test on bands as narrow as its electrons' and holes', whose masses depend strongly on the functional, and whose real carriers often hop as small polarons."}}, "run_times": {"this_property": ["r²SCAN single point with band energies, 7 runs (52 atoms, 12 k-points): from 11 s (bands at 2 k-points) to 2.2 min (bands at 320 k-points) on 16 vCPUs (AMD EPYC), summing to 7.3 min.", "BoltzTraP2, band interpolation and Boltzmann transport (52 atoms, 16 bands, 312 irreducible k-points): 6 s on 4 vCPUs (AMD EPYC).", "Together these used 2.0 vCPU-hours."]}}